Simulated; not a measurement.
{"formula": "Sc3Ni8Ir", "space_group": "R3m", "property": "orbital make-up of the electronic states", "method": {"name": "r²SCAN, with Löwdin's projections of the states", "program": "our DFT code", "known_error": "In our tests on 61 crystals, our DFT code and VASP agreed within 0.05 eV on a centre and 1 point on a share nine times in ten, but another choice of orbitals often changes a share by 10 to 60% of itself, and typically moves a centre by 0.1 eV, or by 0.3 for an early metal's d and 0.7 for a metal's p."}, "notes": ["Our DFT code projects the states on free atoms' orbitals, made orthogonal by Löwdin's method, and our own script averages over energy, so counts and shares are approximate.", "A shell's centre is the mean energy of the middle 80% of its filled states, over all its element's atoms, and its marks are the means around their 10% and 90% points. Its count includes its share of the bonds, so a formally empty shell has one too.", "Energies are from the Fermi level, and states are counted down to −12 eV, or −17 for Sc 3d. A shell may have gaps between its marks, so its centre is a mean and needn't be a level. Weight in a distant band can pull a mark far out, and the centre too.", "Densities of states are of both spins, and are converged to about 5%, except beside narrow peaks and in dips. Those at the Fermi level are averaged over about 0.1 eV, so beside a steep edge they take in its tail.", "The rest of the states lies in shells that aren't named, such as most elements' outer s, or in no orbital, as between the atoms. Most metals' empty p shells aren't projected on, so their neighbours' counts and shares take in part of that weight.", "The d shell of Sc is wide enough to take in part of the neighbours' states, so its weight in the filled states and at the Fermi level can be too high.", "These states are calculated without spin–orbit coupling, which would split Ir 5d.", "The remaining notes are on the crystal's structure and ground state.", "r²SCAN can give a metal moments that are too large, or that the real one lacks, and can choose the wrong order."], "values": {"filled_shells": {"Sc 3d": {"electrons_per_atom": 1.9, "centre_eV": -2.41, "lower_mark_eV": -4.7, "upper_mark_eV": -0.4}, "Ni 3d": {"electrons_per_atom": 8.8, "centre_eV": -2.06, "lower_mark_eV": -3.7, "upper_mark_eV": -0.6}, "Ir 5d": {"electrons_per_atom": 8.1, "centre_eV": -2.57, "lower_mark_eV": -4.5, "upper_mark_eV": -0.5}}, "states_at_the_fermi_level_per_eV_per_atom": 0.85, "mean_states_per_eV_per_atom_in_ranges_from_the_fermi_level": {"−1.5 to 0 eV": 1.71, "−0.3 to 0 eV": 1.07, "0 to 0.3 eV": 0.63, "0 to 1.5 eV": 0.67}, "shares_at_the_fermi_level_percent": {"Ni 3d": 62, "Sc 3d": 13, "Ir 5d": 10, "the rest": 15}, "states_at_the_fermi_level_per_eV_per_atom_of_its_element": {"Sc 3d": 0.45, "Ni 3d": 0.78, "Ir 5d": 1.06}}, "structure": {"cell": {"a": 4.782, "c": 23.555}, "sites": [["Sc", "3a", 0, 0, 0], ["Sc", "3a", 0, 0, 0.1313], ["Sc", "3a", 0, 0, 0.518], ["Ni", "3a", 0, 0, 0.3194], ["Ni", "3a", 0, 0, 0.8195], ["Ni", "9b", 0.167, 0.833, 0.4024], ["Ni", "9b", 0.1686, 0.8314, 0.9031], ["Ir", "3a", 0, 0, 0.6371]], "relaxed_in": "r²SCAN", "starting_structure": "a calculated one from the Alexandria database"}, "ground_state": {"method": "r²SCAN", "program": "our DFT code", "energy_above_hull_meV_per_atom": 46, "magnetic_order": "ferromagnetic"}, "notes_on_the_results": {"notes": ["Within 1.5 eV of the Fermi level the density of states, per eV and atom and averaged over about 0.1 eV, is highest (2.32) at −1.10 eV. Within 1.5 eV of the Fermi level it is lowest (0.52) at +0.90 eV."]}, "run_times": {"this_property": ["Our DFT code, r²SCAN single point with density of states (12 atoms, 9×9×9 k-mesh, 16×16×16 k-mesh for the density of states, spin-polarised): 4.4 min on 16 vCPUs (Intel Xeon)."]}}